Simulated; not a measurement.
{"formula": "K2RhH2F8", "space_group": "P2_1/c", "property": "refractive index and optical absorption", "method": {"name": "r²SCAN by independent particles, moved to HSE06's gap, without excitons, local fields, phonons or spin–orbit coupling", "program": "dft", "known_error": "We have no test on magnets, and in our tests on 54 other crystals with direct gaps over 1.2 eV, it missed the refractive index measured below the gap by 3% on average."}, "notes": ["The onsets share the error of HSE06's gap. In our one test on a magnet of a 4d or 5d metal HSE06's gap was about 2 eV wider than the measured one, and in 44 magnetic insulators of 3d metals it missed by 0.7 eV on average.", "The remaining notes are on the crystal's structure and ground state.", "r²SCAN can choose the wrong magnetic order, or give one to a crystal that really has none."], "caution": "Some of these results are doubtful; see the notes after them.", "structure": {"cell": {"a": 5.293, "b": 8.042, "c": 8.538, "beta": 92.15}, "sites": [["K", "4e", 0.4232, 0.1851, 0.709], ["Rh", "2a", 0, 0, 0], ["H", "4e", 0.1405, 0.6664, 0.0545], ["F", "4e", 0.0918, 0.2336, 0.9627], ["F", "4e", 0.1766, 0.0057, 0.1977], ["F", "4e", 0.2974, 0.5685, 0.4022], ["F", "4e", 0.303, 0.6108, 0.0631]], "relaxed_in": "r²SCAN", "starting_structure": "a guess, made by putting other elements into another crystal's structure, and relaxing or resizing it with learned potentials"}, "values": {"refractive_index_at_long_wavelengths": 1.51, "electronic_permittivity": 2.29, "refractive_index_at_589_nm": 1.54, "refractive_index_at_589_nm_by_polarisation": {"along b": 1.49, "at 4° from c": 1.54, "nearly perpendicular to the bc plane": 1.58}, "birefringence_at_long_wavelengths": 0.074, "birefringence_at_589_nm": 0.099, "abbe_number": null, "onset_of_direct_absorption_at_1_per_μm_eV": 2.63, "onset_above_band_gap_eV": 0.05, "onset_of_direct_absorption_at_10_per_μm_eV": 4.94, "direct_absorption_at_589_nm_per_μm": 0, "efficiency_of_an_ideal_solar_cell_0.5_μm_thick_by_direct_absorption_percent": 3.4}, "ground_state": {"method": "r²SCAN", "program": "dft", "energy_above_hull_meV_per_atom": 0, "magnetic_order": "ferromagnetic", "kind_of_order_is_decided_in_this_method": false}, "notes_on_the_results": {"notes": ["Every transition is moved up by 1.82 eV, which makes the least direct gap 2.57 eV, as in HSE06. That is also its band gap.", "The transition across r²SCAN's least direct gap, at Γ, is forbidden or nearly so: its Kane energy 2|p|²/m is under 0.01 eV. The first transition at that point whose mean Kane energy is 1 eV or more lies 2.38 eV higher.", "The polarisations' onsets lie close together: their spread, from where one reaches 1 per μm to where all do, is 0.07 eV.", "Up to 10 eV, the mean ε₂, smoothed by 0.1 eV, has 5 peaks, of which the lowest in energy and the most prominent are 0.23 at 2.7 eV, 2.0 at 5.2 eV, 2.4 at 8.0 eV and 5.3 at 9.1 eV.", "The mean index rises by 0.0531 from 656 to 486 nm, for an Abbe number of 10.1, which doesn't count, since the crystal absorbs at or near those wavelengths.", "Sunlight (AM1.5G) offers 5.3 mA/cm² above the band gap of 2.57 eV, of which a film 500 nm thick on a mirror, with no reflection at its front, absorbs 1.7. With only the radiative loss of a perfect absorber with that gap, a film's efficiency would be 3.4%. That is as uncertain as the absorption near the edge.", "The shift exceeds the gap that it corrects, so the strength of the absorption near the edge is uncertain. Where that absorption is strong, the index is uncertain too, even at long wavelengths. In a magnet one shift for all transitions is crude, and those within an ion's own shell, which colour many such crystals, are missing.", "The remaining notes are on the crystal's structure and ground state.", "The magnetic order is undecided, since the lowest states are too close to rank with confidence.", "The gap depends on the order: in r²SCAN and on the same k-points, another state, with opposed spins and no net moment, has a gap that is 0.07 eV wider.", "Without a U, the gap in r²SCAN of a compound with moments on an open d shell can be several times too narrow.", "The ground state leaves out spin–orbit coupling, which is strong on Rh, and can change or remove the moments, and with them the order and any gap."]}, "run_times": {"this_property": ["HSE06 single point with band energies (26 atoms, 24 k-points, bands at 4 k-points, spin-polarised): 1.8 min on 16 vCPUs (Intel Xeon).", "r²SCAN single point with independent-particle optics (26 atoms, 128 k-points, 182 bands, k·p interpolation between the k-points, spin-polarised): 2.0 min on 16 vCPUs (Intel Xeon).", "r²SCAN single point with independent-particle optics (26 atoms, 128 k-points, 1 k-point for the optics, 44 empty bands, spin-polarised): 76 s on 16 vCPUs (Intel Xeon).", "Together these used 82 vCPU-minutes."]}}